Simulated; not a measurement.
{"formula": "PdF4", "space_group": "P2/c", "property": "orbital make-up of the electronic states", "method": {"name": "r²SCAN+rVV10, with Löwdin's projections of the states", "program": "our DFT code", "known_error": "In our tests on 61 crystals, our DFT code and VASP agreed within 0.05 eV on a centre and 1 point on a share nine times in ten, but another choice of orbitals often changes a share by 10 to 60% of itself, and typically moves a centre by 0.1 eV, or by 0.3 for an early metal's d and 0.7 for a metal's p."}, "notes": ["Our DFT code projects the states on free atoms' orbitals, made orthogonal by Löwdin's method, and our own script averages over energy, so counts and shares are approximate.", "A shell's centre is the mean energy of the middle 80% of its filled states, over all its element's atoms, and its marks are the means around their 10% and 90% points. Its count includes its share of the bonds, so a formally empty shell has one too.", "What a shell has below the lowest energy that is counted, as in the 2s bands of N, O and F, is left out, so its count can be short.", "Energies are from the valence-band top, and states are counted down to −12 eV. A shell may have gaps between its marks, so its centre is a mean and needn't be a level. Weight in a distant band can pull a mark far out, and the centre too.", "The shares of the highest filled and the lowest empty state are means over any states that are degenerate with them. Those within 0.3 eV can differ, since a flatter band nearby can outweigh that state.", "The rest of the states lies in shells that aren't named, such as most elements' outer s, or in no orbital, as between the atoms. Most metals' empty p shells aren't projected on, so their neighbours' counts and shares take in part of that weight.", "The remaining notes are on the crystal's structure and ground state.", "In our tests on compounds of Rh, Ir, Pd, Pt or Au with oxygen or a halogen, the gap in r²SCAN+rVV10 was typically 30 to 50% narrower than HSE06's, which may itself be too wide."], "caution": "The crystal's structure or ground state is in some doubt; see the notes after the results.", "values": {"filled_shells": {"Pd 4d": {"electrons_per_atom": 7.6, "centre_eV": -3.88, "lower_mark_eV": -6.6, "upper_mark_eV": -0.5}, "F 2p": {"electrons_per_atom": 5.4, "centre_eV": -3.15, "lower_mark_eV": -6.1, "upper_mark_eV": -0.6}}, "shares_within_0.3_eV_of_the_valence_band_top_percent": {"F 2p": 68, "Pd 4d": 30, "the rest": 1}, "shares_within_0.3_eV_of_the_conduction_band_bottom_percent": {"Pd 4d": 51, "F 2p": 43, "the rest": 6}, "shares_of_the_highest_filled_state_percent": {"F 2p": 69, "Pd 4d": 30, "the rest": 1}, "shares_of_the_lowest_empty_state_percent": {"Pd 4d": 53, "F 2p": 41, "the rest": 6}}, "structure": {"cell": {"a": 4.567, "b": 5.453, "c": 5.254, "beta": 92.02}, "sites": [["Pd", "2e", 0, 0.1366, 0.25], ["F", "4g", 0.2324, 0.1222, 0.5679], ["F", "4g", 0.2369, 0.3652, 0.0996]], "relaxed_in": "r²SCAN+rVV10", "starting_structure": "a calculated one from the Alexandria database"}, "ground_state": {"method": "r²SCAN+rVV10", "program": "our DFT code", "energy_above_hull_meV_per_atom": 60, "magnetic_order": "none"}, "notes_on_the_results": {"notes": ["The remaining notes are on the crystal's structure and ground state.", "The crystal lies 60 meV per atom above another structure of this formula, one from the Materials Project in space group I4_1md."]}, "run_times": {"this_property": ["Our DFT code, r²SCAN+rVV10 single point with density of states (10 atoms, 150 k-points, 1,320-point k-mesh for the density of states): 26 s on 16 vCPUs (Intel Xeon)."]}}